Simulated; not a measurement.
{"formula": "Cr2AlC", "space_group": "P6_3/mmc", "property": "sound speeds, the Debye temperature, and rough estimates of the thermal conductivity", "method": {"name": "Christoffel's equation for sound, starting from the crystal as relaxed in r²SCAN+rVV10", "program": "dft", "run_in": "r²SCAN+rVV10", "by_quantity": ["Debye temperature, longitudinal speed of sound, transverse speed of sound: r²SCAN+rVV10, from the elastic constants"], "in_general": "The elastic constants, from strained cells in the ground state's own method, give the speeds and the Debye temperature. Cahill's model gives the conductivity of a glass, and Slack's formula a rough one for the crystal, with no scattering calculated and the anharmonicity guessed from Poisson's ratio. In our test on 51 measured crystals, with r²SCAN's elastic constants, Slack's was typically off by a factor of 2.6, either way. The ground state's own program gives the stresses. Our own scripts fit the elastic constants to them, and apply the published formulas."}, "values": {"longitudinal_sound_speed_of_a_polycrystal_in_km/s": 8.15, "shear_sound_speed_of_a_polycrystal_in_km/s": 5.07, "Debye_mean_of_the_sound_speeds_in_km/s": 5.59, "highest_sound_speed_in_any_direction_in_km/s": 8.18, "lowest_sound_speed_in_any_direction_in_km/s": 5.0, "acoustic_impedance_of_a_polycrystal_in_MRayl": 43.3, "Debye_temperature_from_the_elastic_constants_in_K": 744, "least_lattice_thermal_conductivity_at_300_K_by_Cahill's_model_in_W/(m_K)": 1.49, "lattice_thermal_conductivity_at_300_K_by_Slack's_formula_in_W/(m_K)": null}, "structure": {"cell": {"a": 2.845, "c": 12.768}, "sites": [["Cr", "4f", "1/3", "2/3", 0.5859], ["Al", "2c", "1/3", "2/3", 0.25], ["C", "2a", 0, 0, 0]], "relaxed_in": "r²SCAN+rVV10", "starting_structure": "a calculated one from the Materials Project"}, "notes_on_the_results": {"notes": ["Sound, from the elastic constants by the DFT code's r²SCAN+rVV10: in a polycrystal 8.15 km/s lengthwise and 5.07 in shear, from a bulk modulus of 170 GPa, a shear modulus of 137 GPa and a density of 5.31 g/cm³. Its acoustic impedance is 43.3 MRayl.", "The three waves' speeds in km/s are 8.15, 5.20 and 5.00 along a; 8.18, 5.00 and 5.00 along c. Over all directions they range from 5.00 to 8.18.", "Debye temperature: 744 K, from a mean speed of 5.59 km/s, which is over the single crystal's directions and weights the slowest waves most.", "Cahill's model gives 1.49 W/(m K) at 300 K for the conductivity that its lattice would have as a glass, which is roughly the least that it could have.", "In r²SCAN+rVV10 it is a metal, whose electrons carry and scatter heat, so Slack's estimate is left out."]}, "run_times": {"this_calculation": ["r²SCAN+rVV10 relaxation in a fixed cell for the elastic constants, 7 runs (16 atoms, 2,016 k-points, spin-polarised): from 3.7 min (3 steps) to 19 min (4 steps) on 16 vCPUs, summing to 72 min."]}}